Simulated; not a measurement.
{"formula": "Ba2AgZn3Ga4", "space_group": "P-4m2", "property": "plasma frequency and Fermi velocity", "method": {"name": "r²SCAN", "program": "The DFT code and BoltzTraP2 26.3.1", "known_error": "In our tests on 28 metals, its plasma frequencies missed the measured ones by 13% in the median and were mostly too high, most of all in the magnets Fe and FeSn, at 1.7 and 2.6 times the measured."}, "notes": ["BoltzTraP2 interpolated the bands from 1470 irreducible k-points. The sums over the Fermi surface are at 300 K, without spin–orbit coupling. The plasma frequency is Drude's, unscreened. All electrons are taken to have one mean free path λ, which isn't calculated. Correlations that make electrons heavier are left out."], "values": {"plasma_frequency_eV": 4.69, "rms_fermi_velocity_1e5_m_per_s": 6.14, "resistivity_times_mean_free_path_1e-16_ohm_m2": 14.7, "lowest_plasma_frequency_eV": 3.91, "highest_plasma_frequency_eV": 5.03, "resistivity_times_mean_free_path_along_best_axis_1e-16_ohm_m2": 12.4, "resistivity_times_mean_free_path_along_worst_axis_1e-16_ohm_m2": 23.5}, "structure": {"cell": {"a": 4.551, "c": 10.797}, "sites": [["Ba", "2g", 0, 0.5, 0.2509], ["Ag", "1a", 0, 0, 0], ["Zn", "1b", 0.5, 0.5, 0], ["Zn", "2g", 0, 0.5, 0.6264], ["Ga", "1c", 0.5, 0.5, 0.5], ["Ga", "1d", 0, 0, 0.5], ["Ga", "2g", 0, 0.5, 0.8745]], "relaxed_in": "r²SCAN", "starting_structure": "a calculated one from the Alexandria database"}, "ground_state": {"method": "r²SCAN", "program": "dft", "energy_above_hull_meV_per_atom": 50, "magnetic_order": "none"}, "notes_on_the_results": {"notes": ["The plasma frequency is 5.03 eV in the ab plane and 3.91 along c, with a root mean square of 4.69. On their own k-mesh, these sums have 0.50 states per eV and atom at the Fermi level.", "The resistivity times λ is 12.4 × 10⁻¹⁶ Ω m² in the ab plane and 23.5 along c, with a harmonic mean of 14.7."]}, "run_times": {"this_property": ["r²SCAN single point with band energies (10 atoms, 196 k-points, bands at 40 k-points): 27 s on 4 vCPUs (AMD EPYC).", "r²SCAN single point with band energies, 8 runs (10 atoms, 196 k-points): from 14 s (bands at 228 k-points) to 70 s (bands at 320 k-points) on 16 vCPUs, summing to 5.0 min.", "BoltzTraP2, band interpolation and Boltzmann transport, 5 runs (10 atoms): from 5 s (5 bands, 40 irreducible k-points) to 18 s (6 bands, 1,470 irreducible k-points) on 4 vCPUs (AMD EPYC), summing to 44 s.", "Together these used 84 vCPU-minutes."]}}